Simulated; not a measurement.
{"material": "amorphous Y₆₉Si₁₈La₁₃ oxynitride with 25% N", "family": "amorphous high-κ oxides", "design": {"base": "Y", "second": "Si", "second_percent": 18, "third": "La", "third_percent": 13, "fourth": null, "fourth_percent": 0, "nitrogen": 25}, "nominal_atomic_percent": {"La": 5.39, "N": 14.64, "O": 43.92, "Si": 7.46, "Y": 28.59}, "method": "One cell of this glass, which learned potentials quenched from the melt and DFT then relaxed. One cell's values scatter about the glass's. Springs kept the hot anions from pairing. So fast a quench leaves more disorder than a real glass has, and the composition may really crystallise or unmix. VASP then calculated the cells in r²SCAN+rVV10 at one k-point, without spin. A cell counts as relaxed if no force is over 0.15 eV/Å. A learned potential proposes how the ions follow a strain or a field, and directions in which it slides are pinned. That can leave one cell's modulus a fifth too high. The moduli are Voigt's averages, an upper bound. Neighbours are counted within 1.32 times the cation's usual distance to its three nearest anions, and their means are over the cations. The mean bond length averages each kind of bond's median. The formation energy is from the elements' crystals and molecules, whose runs had their own cutoff and k-meshes, with no correction. The electrons' responses are plain r²SCAN's. The spectrum is of independent electrons on a finer mesh, with the empty bands raised by HSE06's shift. Tauc's line is fitted where α is 30,000 to 200,000 per cm, and no gap is given where it ends well below the cells' lowest transitions. The index is at 633 nm, from ε∞ in a finite field, with that spectrum's dispersion.", "check_against_measurements": {"summary": "Against measurements on dense films and bulk glasses of oxides and oxynitrides, this method's mean error, and its root-mean-square error in a change, were: density 1% low and 5% (45 cases); Young's modulus 18% low and 21% (29 cases); index 1% high and 3% (34 cases); dielectric constant κ 3% low and 37% (76 cases); Tauc gap 13% low and 23% (31 cases, and 1 with no value). Over amorphous materials of all sorts, they were 1% high and 2% for 50 bond lengths, and 1% high and 13% for 53 coordination numbers. No formation energy or thermal conductivity was compared.", "properties": {"density": {"bar": "met", "least_change_taken_as_resolved": "12%"}, "Young's modulus": {"bar": "missed, with an error in a change of 21% (23% among films), against a bar of 11% and 64% for predicting no change", "least_change_taken_as_resolved": "26%"}, "refractive index": {"bar": "missed, with an error in a change of 4.1% among films, against a bar of 3.5% and 19% for predicting no change", "least_change_taken_as_resolved": "7%"}, "dielectric constant κ": {"bar": "missed, with an error in a change of 37% (45% among films), against a bar of 15% and 90% for predicting no change", "least_change_taken_as_resolved": "57%"}, "Tauc gap": {"bar": "missed, with an error in a change of 23%, against a bar of 9% and 39% for predicting no change", "least_change_taken_as_resolved": "26%"}, "mean bond length": {"bar": "missed, with an error in a change of 2.7% among films, against a bar of 2% and 22% for predicting no change", "least_change_taken_as_resolved": "4%"}, "mean coordination number": {"bar": "missed, with an error in a change of 13% (15% among films), against a bar of 10% and 69% for predicting no change", "least_change_taken_as_resolved": "17%"}}}, "atoms_in_the_cell": {"La": 5, "N": 15, "O": 46, "Si": 8, "Y": 30}, "density_g_per_cm3": 4.966, "youngs_modulus_gpa": 106.294, "mean_coordination": 5.721, "mean_bond_length_angstrom": 2.261, "formation_energy_ev_per_atom": -3.116, "bulk_modulus_gpa": 103.394, "shear_modulus_gpa": 40.0, "failures": [], "structure_from_the_learned_potential": {"cubic_cell_side_angstrom": 11.5, "positions_angstrom": {"La": [[10.609, 10.696, 4.759], [2.204, 8.386, 3.551], [0.904, 4.954, 8.659], [3.464, 3.82, 6.563], [5.228, 8.189, 1.174]], "N": [[10.507, 4.103, 4.534], [5.254, 6.466, 2.763], [11.462, 7.773, 4.539], [8.895, 6.274, 1.132], [9.823, 9.489, 2.386], [8.735, 0.31, 11.245], [10.749, 6.31, 9.763], [6.203, 10.229, 5.906], [2.08, 9.185, 9.547], [6.156, 9.792, 3.078], [7.844, 7.787, 8.721], [2.052, 0.61, 10.113], [4.14, 0.277, 3.913], [2.201, 6.321, 11.392], [5.669, 3.359, 2.54]], "O": [[4.371, 9.874, 10.91], [11.312, 10.984, 0.512], [4.521, 7.975, 8.988], [1.727, 5.805, 2.654], [0.847, 6.852, 6.914], [3.649, 9.877, 2.071], [6.076, 6.655, 11.082], [2.89, 4.004, 1.126], [9.916, 9.204, 10.591], [7.673, 2.081, 8.305], [8.05, 5.003, 9.715], [10.682, 11.208, 9.376], [0.337, 1.056, 4.792], [9.795, 0.719, 6.84], [0.827, 10.563, 2.971], [5.395, 7.227, 6.679], [5.396, 4.041, 11.404], [10.532, 2.272, 11.124], [8.234, 10.861, 4.422], [1.196, 4.014, 6.471], [9.266, 1.464, 2.142], [5.338, 4.293, 5.291], [7.74, 8.197, 4.55], [7.629, 10.665, 8.488], [3.142, 5.606, 8.257], [10.443, 3.547, 8.129], [8.247, 3.099, 0.382], [4.462, 10.468, 8.438], [2.892, 9.166, 5.608], [0.904, 8.796, 1.196], [2.537, 3.357, 9.769], [7.176, 9.423, 0.339], [11.457, 9.517, 6.855], [7.476, 5.467, 6.851], [2.984, 5.951, 5.156], [7.917, 5.399, 3.575], [3.111, 2.923, 4.329], [7.614, 2.288, 5.107], [5.584, 0.249, 1.481], [9.83, 7.655, 6.809], [5.417, 1.411, 10.41], [0.375, 4.4, 0.691], [5.404, 4.059, 8.536], [2.452, 1.206, 1.366], [5.269, 1.596, 6.615], [2.524, 0.732, 7.218]], "Si": [[10.114, 10.806, 10.874], [11.328, 7.952, 6.233], [11.332, 9.88, 1.829], [9.232, 1.785, 0.553], [4.868, 10.853, 2.704], [1.73, 5.233, 1.096], [3.76, 9.329, 9.481], [7.013, 9.681, 4.536]], "Y": [[8.209, 7.631, 10.983], [8.731, 3.38, 3.538], [2.379, 10.689, 0.277], [3.798, 5.107, 10.408], [6.675, 5.156, 1.514], [9.257, 5.899, 8.044], [8.016, 10.791, 2.009], [2.089, 1.154, 3.528], [9.855, 4.837, 11.29], [11.049, 2.652, 6.036], [6.464, 11.018, 10.492], [3.853, 4.821, 3.267], [6.382, 6.337, 4.867], [7.53, 0.478, 6.544], [0.75, 5.481, 4.78], [9.675, 1.664, 8.868], [1.219, 10.92, 8.377], [6.182, 6.217, 8.679], [6.807, 3.188, 10.065], [0.673, 7.783, 10.716], [9.338, 7.197, 3.168], [6.196, 9.03, 7.704], [1.326, 2.366, 11.376], [3.189, 7.337, 6.905], [4.059, 11.066, 6.066], [4.613, 2.294, 0.988], [9.428, 9.307, 8.309], [5.414, 2.163, 4.308], [6.778, 3.494, 6.82], [3.681, 1.485, 8.975]]}}, "structure_relaxed_by_dft": {"cubic_cell_side_angstrom": 11.486, "positions_angstrom": {"La": [[10.607, 10.669, 4.756], [2.231, 8.34, 3.562], [0.909, 4.944, 8.671], [3.463, 3.792, 6.578], [5.232, 8.189, 1.16]], "N": [[10.492, 4.105, 4.555], [5.244, 6.465, 2.739], [11.457, 7.762, 4.535], [8.887, 6.246, 1.144], [9.815, 9.461, 2.395], [8.733, 0.283, 11.249], [10.722, 6.296, 9.757], [6.184, 10.234, 5.9], [2.059, 9.174, 9.522], [6.151, 9.783, 3.074], [7.834, 7.78, 8.706], [2.051, 0.606, 10.097], [4.141, 0.294, 3.896], [2.172, 6.297, 11.346], [5.658, 3.351, 2.539]], "O": [[4.358, 9.874, 10.895], [11.316, 10.936, 0.513], [4.52, 7.982, 8.982], [1.716, 5.791, 2.642], [0.836, 6.843, 6.927], [3.637, 9.857, 2.072], [6.044, 6.635, 11.058], [2.898, 4.006, 1.123], [9.888, 9.181, 10.578], [7.675, 2.084, 8.282], [8.033, 5.009, 9.698], [10.68, 11.183, 9.374], [0.339, 1.052, 4.789], [9.797, 0.699, 6.844], [0.839, 10.551, 2.961], [5.385, 7.231, 6.678], [5.397, 4.025, 11.395], [10.529, 2.241, 11.129], [8.234, 10.846, 4.431], [1.204, 4.018, 6.472], [9.241, 1.464, 2.151], [5.32, 4.307, 5.277], [7.723, 8.19, 4.546], [7.618, 10.657, 8.489], [3.153, 5.61, 8.248], [10.463, 3.515, 8.141], [8.23, 3.068, 0.354], [4.422, 10.478, 8.421], [2.888, 9.181, 5.61], [0.91, 8.749, 1.212], [2.572, 3.347, 9.75], [7.178, 9.387, 0.341], [11.45, 9.508, 6.85], [7.47, 5.471, 6.825], [2.966, 6.024, 5.119], [7.897, 5.398, 3.587], [3.096, 2.936, 4.32], [7.608, 2.293, 5.095], [5.577, 0.235, 1.457], [9.806, 7.658, 6.783], [5.422, 1.41, 10.397], [0.372, 4.381, 0.674], [5.41, 4.056, 8.518], [2.452, 1.207, 1.358], [5.241, 1.62, 6.617], [2.504, 0.79, 7.194]], "Si": [[10.107, 10.779, 10.868], [11.316, 7.944, 6.224], [11.329, 9.839, 1.84], [9.218, 1.763, 0.552], [4.861, 10.837, 2.697], [1.723, 5.221, 1.08], [3.736, 9.328, 9.467], [6.997, 9.678, 4.537]], "Y": [[8.21, 7.599, 10.966], [8.728, 3.394, 3.537], [2.356, 10.674, 0.291], [3.818, 5.121, 10.402], [6.661, 5.148, 1.51], [9.246, 5.907, 8.023], [8.02, 10.767, 2.016], [2.074, 1.161, 3.517], [9.836, 4.819, 11.27], [11.06, 2.641, 6.045], [6.453, 11.002, 10.502], [3.839, 4.824, 3.267], [6.366, 6.341, 4.87], [7.53, 0.491, 6.535], [0.748, 5.47, 4.778], [9.668, 1.647, 8.857], [1.217, 10.921, 8.347], [6.171, 6.222, 8.663], [6.796, 3.186, 10.042], [0.655, 7.768, 10.699], [9.328, 7.179, 3.193], [6.18, 9.032, 7.697], [1.334, 2.358, 11.349], [3.174, 7.344, 6.91], [4.042, 11.077, 6.057], [4.604, 2.284, 0.98], [9.42, 9.306, 8.292], [5.41, 2.171, 4.302], [6.779, 3.501, 6.802], [3.693, 1.469, 8.962]]}}, "run_times": ["melt and quench on the learned potential PET-MAD-S 1.6 (with VASP's single points, to correct its pressure), 6 runs (99 to 104 atoms): 4,924 to 7,216 s each on 4 vCPUs (AMD EPYC, Intel Xeon).", "r²SCAN+rVV10 relaxation in VASP, 6 runs (99 to 104 atoms): 311 to 2,035 s each on 16 vCPUs (AMD EPYC, Intel Xeon).", "r²SCAN response to a field in VASP, 4 runs (99 to 104 atoms): 1,614 to 3,369 s each on 16 vCPUs (AMD EPYC, Intel Xeon).", "r²SCAN+rVV10 force constants in VASP, 4 runs (99 to 104 atoms): 365 to 942 s each on 16 vCPUs (AMD EPYC, Intel Xeon).", "r²SCAN+rVV10 elastic constants in VASP, 6 runs (99 to 104 atoms): 781 to 1,503 s each on 16 vCPUs (AMD EPYC, Intel Xeon).", "HSE06 levels in VASP, 4 runs (99 to 104 atoms): 241 to 464 s each on 16 vCPUs (AMD EPYC, Intel Xeon).", "r²SCAN optical spectrum in VASP, 4 runs (99 to 104 atoms): 709 to 1,417 s each on 16 vCPUs (AMD EPYC, Intel Xeon)."]}